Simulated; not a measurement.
{"formula": "CaTi(PO4)2", "space_group": "P-3m1", "property": "Bader charges", "method": {"name": "r²SCAN, with Bader's analysis of the density", "program": "our DFT code", "known_error": "In our tests on over 100 crystals, our DFT code's and VASP's mean charges of an element differed by 0.01 e in the median, and by about 0.3 e at most, in perchlorates, where our DFT code's match a calculation with all the electrons."}, "notes": ["Sites are numbered by element in the order of the structure's list, and are given only where an element's atoms differ by 0.05 e or more.", "A Bader charge is not an oxidation state: in a salt it's usually smaller, and in an alloy it also counts how the atoms share the space.", "Our own script averages the atoms' charges, and gives any maximum of the density on a bond between two like atoms of a non-metal or metalloid to those atoms.", "The remaining notes are on the crystal's structure and ground state.", "The gap in r²SCAN is typically 20 to 30% too narrow, by our tests."], "caution": "The crystal's structure or ground state is in some doubt; see the notes after the results.", "structure": {"cell": {"a": 5.109, "c": 6.492}, "sites": [["Ca", "1a", 0, 0, 0], ["Ti", "1b", 0, 0, 0.5], ["P", "2d", "1/3", "2/3", 0.2302], ["O", "2d", "1/3", "2/3", -0.0004], ["O", "6i", 0.1701, 0.8299, 0.3147]], "relaxed_in": "r²SCAN", "starting_structure": "a calculated one from the Alexandria database"}, "values": {"mean_charges_e": {"Ca": 1.7, "Ti": 2.47, "P": 3.9, "O": -1.5}, "charges_of_unlike_sites_e": {"O1": -1.55, "O2": -1.48}, "mean_basin_volumes_Å3": {"Ca": 12.5, "Ti": 6.7, "P": 2.7, "O": 15.1}}, "ground_state": {"method": "r²SCAN", "program": "our DFT code", "energy_above_hull_meV_per_atom": 54, "magnetic_order": "none"}, "notes_on_the_results": {"notes": ["The remaining notes are on the crystal's structure and ground state.", "Another structure of this formula, one built by analogy with a form of CaGeP₂O₈, in space group C2/c, lies 49 meV per atom below the crystal."]}, "run_times": {"this_property": ["Our DFT code, r²SCAN single point with Bader charges (12 atoms, 288 k-points): 29 s on 4 vCPUs (Intel Xeon)."]}}